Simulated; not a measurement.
{"material": "amorphous SiO₂/largely crystalline HfO₂ with an oxide layer of 75% Zr and 25% Pr", "family": "dipole layers between amorphous silica and largely crystalline hafnia", "design": {"dopant": "Pr", "codopant": "Zr", "share": 75}, "added_cations_1e14_per_cm2": {"Pr": 1.81, "Zr": 5.44}, "method": "Learned potentials made this structure. NEP89 quenched the two films, and PET-MAD relaxed them, and then, with every mass set to 25 u, melted the middle of the stack at 5000 K, held it at 3200 K for 4.5 ps, cooled it to 1400 K in 9 ps and then to 100 K, and relaxed it. r²SCAN in our DFT code at 500 eV (PAW, Γ point, dipole correction) then relaxed it for up to 12 steps, towards 0.12 eV/Å. Atoms tagged 0 stayed where the potentials put them, and those tagged 2 moved as one body. The undoped stacks' and crystalline oxides' values were calculated beforehand in our DFT code, with the same PAW files. A threshold shift is the vacuum step of a blank, which is the same stack with a layer of HfO₂, less this stack's. The learned potential is poor for open 4f shells, so it melted La in place of Pr, and only the DFT relaxation tells the two apart. There Pr is trivalent, with its 4f electrons held in the core, so their levels are left out of the gap.", "check_against_measurements": "This method missed its check: for six elements, differences between mean shifts were 0.32 V off, where 0.25 was allowed and predicting no change gives 0.44. That supports a large change's direction, and not its size. The other quantities are unchecked. No measured shift was compared for Pr. No measured shift was compared for Zr.", "limits": "There is no silicon channel, gate metal or fixed charge, and the layer was put at the interface by hand. The potentials have no explicit long-range electrostatics. PET-MAD's energies favour large dipoles more than r²SCAN's do, so it probably exaggerates differences between layers. The slab's free faces can set its gap. The melt's height is fixed by an assumed volume for each oxide, which the added thickness mostly repeats.", "note": "This is one small glass. Its step scatters from glass to glass by 0.6 to 1.2 V, depending on the layer, so only the mean of many is a prediction. A state's shares are as our DFT code divides it among the atoms, and another division would give other shares.", "caution": "Some of these results are doubtful; see the notes after them.", "zero_of_the_shifts": "The blank only adds HfO₂ to HfO₂, which should shift nothing, yet its vacuum step lies 0.26 ± 0.05 V from that of the stack with no layer, for an unknown cause. So the zero of these shifts is unsure by about that much, and those from the blank were mostly more negative than the measured ones.", "threshold_shift_of_all_cells_V": {"mean": -0.261, "standard_error": 0.068, "cells": 128, "mean_from_the_stack_with_no_layer": 0.004}, "r2SCAN": {"vacuum_step_hafnia_less_silica_eV": -1.156, "slab_gap_eV": 4.319, "highest_filled_state_shares": {"O": 0.94, "Si": 0.02, "Hf": 0.01, "Pr": 0.01, "Zr": 0.02}, "lowest_empty_state_shares": {"O": 0.4, "Si": 0.0, "Hf": 0.59, "Pr": 0.0, "Zr": 0.01}, "threshold_shift_V": -0.262, "largest_force_left_eV_per_angstrom": 0.082, "dopants": {"Pr": {"effective_coordination_number": 6.58, "oxygen_bond_angstrom": 2.507, "share_of_its_oxygens_on_Si": 0.46, "share_of_its_oxygens_on_Hf": 0.62}, "Zr": {"effective_coordination_number": 5.1, "oxygen_bond_angstrom": 2.066, "share_of_its_oxygens_on_Si": 0.5, "share_of_its_oxygens_on_Hf": 0.5}}, "Si_O_Si_bridges": 39, "oxygens_on_one_Si": 18, "O_O_bonds": 0}, "structure_from_the_learned_potentials": {"cell_angstrom": [10.5, 10.5, 29.0], "elements": "O O O O O O Si O O O O O Si Si O O Si O O Si O O Si Si O O O Si O Si Si O O O O O Si O O O Si O O Si Si Si O Si Si Si Si Si O O Si Si O O O O O Si O O Si O O O O O O O Hf O Hf Hf O Hf Hf Hf O Hf O O O O O O O Hf Hf O Hf Hf O O O O Hf O O O Hf O O O O Hf O O O O O Hf O O O Hf Hf Hf O Hf O O O Hf Hf O O O O O O O O O O Hf Hf O O O Hf O O Pr O O O O O O O O Zr Pr Zr O O O Zr O Zr O O Zr Zr", "tags": "11011101000011110100001111110101011001101010001011111001111110011000000121112121222212212121211121221121211211122111211112222122112212222121112211111111111111111111111", "positions_angstrom": [[8.613, 4.038, 11.434], [3.547, 10.3, 10.623], [5.738, 10.232, 6.119], [5.9, 6.93, 13.501], [8.34, 7.911, 15.737], [4.566, 2.078, 9.991], [6.43, 6.566, 7.348], [0.974, 5.665, 11.27], [1.25, 0.537, 7.233], [0.655, 1.933, 5.112], [3.642, 8.702, 6.558], [6.142, 5.999, 8.869], [7.493, 3.625, 16.404], [4.697, 6.135, 9.6], [10.054, 1.311, 8.902], [5.102, 0.619, 12.749], [0.728, 7.141, 7.749], [2.152, 1.72, 9.368], [9.621, 7.134, 5.202], [8.644, 1.46, 8.087], [10.139, 5.967, 7.506], [3.02, 0.403, 5.44], [4.524, 3.546, 10.685], [8.978, 1.128, 15.344], [8.296, 9.037, 12.33], [7.659, 1.579, 11.5], [9.568, 7.538, 10.47], [1.979, 8.119, 13.147], [0.461, 9.756, 5.007], [5.799, 7.301, 11.978], [0.999, 1.764, 8.269], [4.039, 4.655, 9.567], [2.16, 6.698, 7.096], [1.213, 7.382, 9.254], [6.127, 3.725, 10.95], [4.944, 6.432, 6.633], [1.363, 0.512, 5.616], [7.844, 2.544, 9.113], [1.199, 8.574, 14.493], [7.773, 0.113, 7.861], [3.583, 0.94, 9.447], [8.379, 9.39, 5.69], [7.613, 4.8, 13.889], [7.14, 9.61, 6.747], [4.124, 10.233, 6.497], [3.674, 7.267, 7.268], [5.558, 5.438, 16.377], [10.28, 2.947, 6.097], [0.62, 7.138, 10.714], [8.559, 7.566, 11.711], [4.248, 9.951, 12.043], [7.576, 3.003, 10.682], [10.27, 4.209, 13.518], [0.056, 8.493, 7.153], [9.87, 8.713, 5.7], [1.379, 1.114, 15.51], [7.742, 0.496, 14.453], [1.187, 8.258, 11.759], [8.333, 5.076, 16.308], [4.644, 6.539, 11.168], [8.839, 2.708, 15.826], [9.252, 5.818, 6.15], [8.962, 2.128, 6.635], [5.564, 8.951, 11.783], [8.855, 4.828, 12.872], [9.746, 4.379, 5.506], [3.961, 7.389, 8.864], [6.796, 8.162, 7.411], [7.65, 5.815, 6.555], [4.055, 0.388, 7.99], [0.745, 3.134, 7.412], [3.518, 3.755, 11.958], [5.231, 6.64, 22.463], [0.147, 6.11, 15.552], [5.178, 0.378, 18.596], [8.761, 5.525, 18.498], [5.23, 2.756, 23.936], [6.977, 8.11, 19.875], [3.48, 4.052, 23.566], [1.64, 0.294, 18.655], [1.731, 2.757, 23.939], [6.982, 9.303, 23.564], [10.481, 0.274, 22.178], [6.98, 2.803, 21.982], [7.015, 6.634, 18.395], [5.233, 8.008, 23.934], [5.23, 10.449, 23.988], [3.434, 9.661, 18.301], [3.479, 2.802, 21.981], [0.181, 4.15, 15.592], [3.481, 9.303, 23.564], [8.681, 9.37, 20.196], [6.978, 4.052, 23.566], [0.077, 3.089, 19.84], [5.279, 6.89, 20.341], [1.233, 2.514, 16.318], [3.481, 0.275, 22.174], [5.28, 9.41, 20.023], [8.729, 6.639, 22.464], [10.484, 8.053, 21.978], [10.44, 9.535, 18.347], [8.712, 1.673, 20.374], [10.481, 9.3, 23.565], [1.815, 1.688, 20.277], [3.482, 5.525, 22.177], [1.853, 7.475, 16.983], [5.184, 1.689, 20.308], [1.73, 6.639, 22.462], [3.68, 6.926, 18.438], [5.674, 8.096, 15.773], [6.98, 1.398, 18.51], [8.731, 8.008, 23.935], [8.73, 10.449, 23.993], [6.999, 2.895, 19.865], [5.287, 4.147, 19.74], [0.107, 4.47, 17.898], [10.482, 2.8, 21.984], [5.188, 5.642, 18.357], [10.428, 8.221, 19.882], [3.46, 3.089, 19.764], [10.219, 6.96, 18.22], [5.232, 1.389, 22.463], [3.482, 8.052, 21.979], [1.73, 5.198, 23.989], [5.23, 5.199, 23.991], [1.779, 5.853, 18.378], [1.731, 1.389, 22.466], [8.732, 2.758, 23.939], [7.15, 7.014, 11.163], [8.83, 4.172, 19.99], [8.727, 5.198, 23.992], [6.979, 5.525, 22.176], [1.673, 6.888, 20.159], [6.984, 8.053, 21.978], [1.73, 8.007, 23.933], [6.983, 0.277, 22.176], [1.732, 10.448, 23.991], [3.524, 8.311, 19.898], [10.48, 4.053, 23.568], [1.713, 9.409, 20.137], [7.333, 3.865, 18.042], [8.738, 6.841, 20.299], [8.733, 1.39, 22.467], [10.478, 5.525, 22.178], [1.748, 4.245, 19.924], [3.888, 2.961, 15.912], [3.264, 9.168, 13.072], [9.149, 6.459, 12.748], [6.213, 2.907, 15.817], [8.798, 0.188, 16.635], [2.58, 6.632, 13.331], [2.08, 4.268, 14.741], [5.276, 0.122, 16.545], [2.808, 1.123, 14.786], [6.898, 6.378, 15.179], [3.471, 9.034, 15.925], [0.089, 7.91, 16.151], [7.073, 9.386, 18.191], [10.455, 1.582, 18.528], [10.442, 0.981, 14.668], [8.779, 0.317, 18.779], [3.544, 1.734, 18.232], [7.071, 0.108, 12.558], [1.491, 10.389, 16.583], [3.356, 4.448, 17.965], [6.985, 9.495, 16.19], [1.993, 4.818, 12.798]]}, "structure_after_r2SCAN": {"cell_angstrom": [10.5, 10.5, 29.0], "elements": "O O O O O O Si O O O O O Si Si O O Si O O Si O O Si Si O O O Si O Si Si O O O O O Si O O O Si O O Si Si Si O Si Si Si Si Si O O Si Si O O O O O Si O O Si O O O O O O O Hf O Hf Hf O Hf Hf Hf O Hf O O O O O O O Hf Hf O Hf Hf O O O O Hf O O O Hf O O O O Hf O O O O O Hf O O O Hf Hf Hf O Hf O O O Hf Hf O O O O O O O O O O Hf Hf O O O Hf O O Pr O O O O O O O O Zr Pr Zr O O O Zr O Zr O O Zr Zr", "tags": "11011101000011110100001111110101011001101010001011111001111110011000000121112121222212212121211121221121211211122111211112222122112212222121112211111111111111111111111", "positions_angstrom": [[8.699, 3.959, 11.362], [3.6, 10.274, 10.617], [5.738, 10.232, 6.119], [6.048, 6.834, 13.434], [8.538, 7.688, 15.67], [4.6, 2.057, 9.945], [6.43, 6.566, 7.348], [1.05, 5.595, 11.226], [1.25, 0.537, 7.233], [0.655, 1.933, 5.112], [3.642, 8.702, 6.558], [6.142, 5.999, 8.869], [7.646, 3.41, 16.264], [4.695, 6.122, 9.59], [10.054, 1.312, 8.898], [5.213, 0.517, 12.724], [0.728, 7.141, 7.749], [2.153, 1.689, 9.371], [9.621, 7.134, 5.202], [8.644, 1.46, 8.087], [10.139, 5.967, 7.506], [3.02, 0.403, 5.44], [4.58, 3.517, 10.644], [9.176, 0.913, 15.239], [8.363, 8.913, 12.318], [7.718, 1.519, 11.436], [9.628, 7.427, 10.467], [2.092, 7.999, 13.11], [0.461, 9.756, 5.007], [5.882, 7.229, 11.926], [0.999, 1.764, 8.269], [4.066, 4.631, 9.543], [2.16, 6.698, 7.096], [1.241, 7.39, 9.24], [6.176, 3.694, 10.93], [4.944, 6.432, 6.633], [1.363, 0.512, 5.616], [7.834, 2.541, 9.072], [1.355, 8.445, 14.473], [7.773, 0.113, 7.861], [3.594, 0.924, 9.448], [8.379, 9.39, 5.69], [7.684, 4.579, 13.814], [7.14, 9.61, 6.747], [4.124, 10.233, 6.497], [3.674, 7.267, 7.268], [5.774, 5.204, 16.256], [10.28, 2.947, 6.097], [0.687, 7.07, 10.701], [8.605, 7.442, 11.69], [4.339, 9.871, 12.003], [7.612, 2.959, 10.65], [10.362, 4.093, 13.459], [0.056, 8.493, 7.153], [9.87, 8.713, 5.7], [1.564, 0.902, 15.426], [7.915, 0.323, 14.363], [1.252, 8.177, 11.758], [8.539, 4.84, 16.179], [4.672, 6.507, 11.159], [9.006, 2.483, 15.721], [9.252, 5.818, 6.15], [8.962, 2.128, 6.635], [5.654, 8.879, 11.701], [8.94, 4.69, 12.822], [9.746, 4.379, 5.506], [3.961, 7.389, 8.864], [6.796, 8.162, 7.411], [7.65, 5.815, 6.555], [4.055, 0.388, 7.99], [0.745, 3.134, 7.412], [3.583, 3.676, 11.918], [5.475, 6.344, 22.323], [0.381, 5.914, 15.534], [5.407, 0.11, 18.473], [8.984, 5.247, 18.373], [5.474, 2.46, 23.797], [7.21, 7.84, 19.736], [3.724, 3.756, 23.427], [1.872, 0.011, 18.547], [1.975, 2.461, 23.799], [7.226, 9.007, 23.424], [10.725, -0.022, 22.038], [7.224, 2.507, 21.842], [7.248, 6.381, 18.26], [5.477, 7.712, 23.794], [5.474, 10.153, 23.849], [3.666, 9.393, 18.185], [3.723, 2.506, 21.842], [0.329, 3.951, 15.543], [3.725, 9.007, 23.424], [8.92, 9.082, 20.073], [7.222, 3.756, 23.426], [0.303, 2.806, 19.699], [5.525, 6.596, 20.2], [1.433, 2.305, 16.216], [3.725, -0.021, 22.035], [5.513, 9.12, 19.89], [8.973, 6.343, 22.324], [10.728, 7.757, 21.838], [10.654, 9.219, 18.203], [8.942, 1.38, 20.239], [10.725, 9.004, 23.426], [2.056, 1.401, 20.146], [3.726, 5.229, 22.037], [2.098, 7.304, 16.915], [5.411, 1.395, 20.17], [1.974, 6.343, 22.322], [3.917, 6.626, 18.324], [5.87, 7.893, 15.7], [7.217, 1.141, 18.371], [8.975, 7.712, 23.795], [8.974, 10.153, 23.854], [7.232, 2.616, 19.725], [5.508, 3.853, 19.622], [0.295, 4.182, 17.772], [10.726, 2.504, 21.844], [5.431, 5.358, 18.249], [10.659, 7.927, 19.759], [3.682, 2.808, 19.626], [10.474, 6.658, 18.123], [5.476, 1.093, 22.324], [3.726, 7.756, 21.84], [1.974, 4.902, 23.85], [5.474, 4.903, 23.851], [2.027, 5.617, 18.221], [1.975, 1.093, 22.326], [8.976, 2.462, 23.799], [7.21, 6.924, 11.085], [9.046, 3.877, 19.85], [8.971, 4.902, 23.853], [7.223, 5.229, 22.037], [1.923, 6.595, 20.025], [7.228, 7.757, 21.839], [1.974, 7.711, 23.793], [7.227, -0.019, 22.036], [1.976, 10.152, 23.852], [3.757, 8.024, 19.76], [10.724, 3.757, 23.428], [1.935, 9.116, 20.013], [7.511, 3.636, 17.912], [8.975, 6.542, 20.163], [8.977, 1.094, 22.327], [10.722, 5.229, 22.039], [1.972, 3.956, 19.763], [4.034, 2.783, 15.808], [3.397, 9.026, 13.023], [9.167, 6.336, 12.746], [6.372, 2.669, 15.708], [9.036, -0.06, 16.51], [2.678, 6.51, 13.29], [2.228, 4.088, 14.666], [5.493, -0.104, 16.43], [3.011, 0.856, 14.736], [7.079, 6.197, 15.088], [3.661, 8.896, 15.792], [0.292, 7.728, 16.137], [7.302, 9.139, 18.072], [10.685, 1.284, 18.415], [10.641, 0.794, 14.555], [9.005, 0.028, 18.653], [3.766, 1.468, 18.085], [7.172, 0.015, 12.484], [1.657, 10.181, 16.5], [3.595, 4.175, 17.819], [7.198, 9.282, 16.066], [2.051, 4.711, 12.756]]}, "notes_on_the_results": {"known_limit": "Where our DFT code holds a lanthanide's 4f shell in the core, it uses pslibrary's PAW files with an added f projector. That projector was set by agreement with VASP, so a repeat in VASP isn't wholly independent. "}, "run_times": ["melt and quench of 2 cells with the learned potential PET-MAD, 64 runs (167 atoms): 2,138 to 7,939 s each on 4 vCPUs (AMD EPYC, Intel Xeon).", "r²SCAN relaxation in our DFT code, 128 runs (167 atoms): 136 to 1,283 s each on 16 vCPUs (AMD EPYC, Intel Xeon).", "HSE06 single point in our DFT code, 4 runs (167 atoms): 531 to 1,352 s each on 16 vCPUs (AMD EPYC, Intel Xeon)."]}